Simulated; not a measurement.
{"formula": "LuHCl2", "space_group": "P6_3/mmc", "property": "band gap", "method": {"name": "HSE06, without phonons or spin–orbit coupling, but for the values that name the coupling", "program": "dft"}, "values": {"band_gap_eV": 5.39, "gap_type": "direct", "valence_top_at": "Γ", "conduction_bottom_at": "Γ", "least_direct_gap_eV": 5.39, "band_gap_with_spin_orbit_eV": 5.36}, "structure": {"cell": {"a": 3.615, "c": 12.968}, "sites": [["Lu", "2b", 0, 0, 0.25], ["H", "2c", "1/3", "2/3", 0.25], ["Cl", "4f", "1/3", "2/3", 0.6158]], "relaxed_in": "r²SCAN+rVV10", "starting_structure": "a calculated one from the Alexandria database"}, "ground_state": {"method": "r²SCAN+rVV10", "program": "dft", "energy_above_hull_meV_per_atom": 0, "band_gap_eV": 4.6, "magnetic_order": "none"}, "notes_on_the_results": {"notes": ["The gap with spin–orbit coupling is HSE06's, less the 0.03 eV that the coupling takes from the gap in r²SCAN on this structure."], "on_the_method": {"known_error": "In our tests on ten ionic halides to which it gave 4 to 6 eV, HSE06 was 1.1 to 2.6 eV narrower than the measured band gap."}}, "run_times": {"this_property": ["HSE06 single point with band energies (8 atoms, 50 k-points, bands at 1 k-point): 5 s on 16 vCPUs (AMD EPYC).", "r²SCAN single point, 2 runs (8 atoms): 6 s (98 k-points) and 13 s (300 k-points) on 4 vCPUs (Intel Xeon).", "r²SCAN single point with band energies, 2 runs (8 atoms, 98 k-points): 11 s (bands at 13 k-points) and 15 s (bands at 57 k-points) on 4 vCPUs (Intel Xeon).", "r²SCAN+SOC single point with band energies (8 atoms, 98 k-points, with a search for the band edges over many further k-points): 10 s on 16 vCPUs (Intel Xeon).", "Together these used 7.0 vCPU-minutes.", "Of these, the runs added for a study of the band edges with spin–orbit coupling (methods run: r²SCAN, r²SCAN+SOC) used 5.7 vCPU-minutes.", "A calculation may also rest on runs that weren't added for it."]}}